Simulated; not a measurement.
{"formula": "SrLaPS", "space_group": "R3m", "property": "surface energy and band edges", "of": {"face": "(1 1 -2 0)", "termination": "SrLaPS, with SrLaPS at 2.14 Å beneath it as cut"}, "method": {"name": "r²SCAN+rVV10 on a slab, with HSE06 for the band edges that are marked so", "program": "dft", "known_error": "In our tests on ten faces, ionisation energies were on average 0.4 eV off in HSE06 and 0.8 in r²SCAN, and up to 1.1 and 1.7 too low (MgO), and seven faces' affinities 0.3 and 0.4 eV off on average, and up to 0.9 and 1.2; the surface energy is untested."}, "notes": ["The band edges are the crystal's own, and leave out the face's states in the gap.", "The cut breaks 3.9 La–P (2.92 Å), 3.9 La–S (3.04 Å), 3.9 Sr–P (3.08 Å) and 3.9 Sr–S (3.07 Å) bonds per nm², for the two new faces together.", "The slab is bare and stoichiometric. A learned potential (PET-OMat) chose its cut and starting positions, from which r²SCAN+rVV10 relaxed it, with its middle held. A reconstruction may have been missed.", "The remaining notes are on the crystal's structure and ground state.", "The gap in r²SCAN+rVV10 is typically 20 to 30% too narrow, by our tests."], "values": {"surface_energy_J_per_m2": 1.19, "ionisation_energy_eV": 4.12, "electron_affinity_eV": 2.95, "ionisation_energy_hse06_eV": 4.31, "electron_affinity_hse06_eV": 2.79, "gap_at_face_eV": 0.81, "filled_surface_states_above_valence_top_eV": 0.36, "tensile_surface_stress_averaged_over_directions_N_per_m": 0.6, "outer_atoms_move_out_from_slab_middle_A": {"P": 0.01, "La": -0.18, "S": -0.15, "Sr": -0.11}}, "structure": {"cell": {"a": 4.286, "c": 20.951}, "sites": [["Sr", "3a", 0, 0, 0], ["La", "3a", 0, 0, 0.4956], ["P", "3a", 0, 0, 0.7546], ["S", "3a", 0, 0, 0.2467]], "relaxed_in": "r²SCAN+rVV10", "starting_structure": "a calculated one from the Alexandria database", "slab": {"atoms": 40, "thickness_A": 21.4, "surface_cell": {"a": 7.41, "b": 7.42, "gamma": 109.5}}}, "ground_state": {"method": "r²SCAN+rVV10", "program": "dft", "energy_above_hull_meV_per_atom": 67, "magnetic_order": "none"}, "run_times": {"this_property": ["The learned potential PET-OMat, first guess at the structure, which DFT may not use (4 atoms): 9 s on 4 vCPUs (Intel Xeon).", "The learned potential PET-OMat, screening and relaxations of candidate slabs, 4 runs (at most 128 atoms): from 25 s (1 face) to 91 s (13 faces) on 16 vCPUs, summing to 3.1 min.", "r²SCAN+rVV10 single point, 8 runs (cell with vacuum): from 8 s (28 atoms, 9 k-points) to 51 s (80 atoms, 6 k-points) on 16 vCPUs, summing to 3.9 min.", "r²SCAN+rVV10 single point, 6 runs: from 11 s (4 atoms, 120 k-points) to 70 s (4 atoms, 2,002 k-points) on 4 vCPUs (Intel Xeon), summing to 2.5 min.", "r²SCAN+rVV10 relaxation in a fixed cell, 2 runs (9 k-points, cell with vacuum, 4 steps): 20 s (40 atoms) and 37 s (28 atoms) on 16 vCPUs.", "r²SCAN+rVV10 single point with band energies (40 atoms, 16 k-points, bands at 20 k-points, cell with vacuum): 67 s on 16 vCPUs (Intel Xeon).", "r²SCAN+rVV10 single point with band energies, 2 runs (4 atoms, bands at 1 k-point): 4 s (64 k-points) and 8 s (196 k-points) on 4 vCPUs (Intel Xeon).", "HSE06 single point with band energies (4 atoms, 196 k-points, bands at 1 k-point): 8 s on 16 vCPUs (AMD EPYC).", "HSE06 single point (28 atoms, 9 k-points, cell with vacuum): 1.8 min on 16 vCPUs (Intel Xeon).", "Together these used 3.1 vCPU-hours.", "These runs were for 5 cuts of its faces together."]}}